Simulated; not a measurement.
{"formula": "Sc8Rh2Al", "space_group": "Imm2", "property": "optical response and colour of a metal", "method": {"name": "r²SCAN", "program": "dft", "known_error": "In our tests on 21 metals, its reflectance near 633 nm missed the measured one by 4 percentage points in the median, but by 19 to 28 in copper, TiN and AuAl₂, and in an earlier test by 38 in VN."}, "notes": ["The spectrum is that of independent particles, without local fields or spin–orbit coupling. The free electrons' damping isn't calculated, but taken as 0.1 eV. The transitions between bands are smeared by 0.1 eV, and their lifetimes, which would smooth peaks and dips, are left out.", "A reflectance is a flat surface's at normal incidence, and the colour is that of its mirror reflection in daylight. They and ε are means over polarisations. The film is free-standing and has that mean ε, and the sunlight is AM1.5G. The sphere is far smaller than the wavelength, and a value for a range is a mean over photon energy. The dip is the lowest clear local minimum from 390 to 750 nm, and its place is only rough.", "The lowest plasmon is taken as the first energy at which ε₁ rises through zero with an ε₂ under 2, or under 5 if that zero is sharp. The strongest peak of energy loss can lie far higher. Over 8 eV ε₁ often grazes zero, so the plasmon can be many eV wide, and another zero could have counted. Its energy hasn't been tested against measurement."], "values": {"unscreened_plasma_energy_of_free_electrons_eV": 1.83, "least_unscreened_plasma_energy_over_polarisations_eV": 1.65, "polarisation_of_plasmon_and_onset": "along c", "lowest_plasmon_eV": 13.12, "interband_onset_eV": null, "reflectance_percent": {"450 nm": 44, "550 nm": 51, "633 nm": 52, "650 nm": 53}, "permittivity_at_633_nm": {"ε1": -0.81, "ε2": 18}, "dip_in_reflectance": {"wavelength_nm": 420, "reflectance_percent": 42}, "interband_ε2": {"0.5 eV": 49, "0.75 eV": 41, "1 eV": 34, "1.25 eV": 30, "1.5 eV": 26, "2 eV": 17, "3 eV": 12, "5 eV": 6.7}, "plasmonic_quality_−ε1/ε2_at_633_nm": 0.05, "colour_CIELAB": {"L*": 76, "a*": 0, "b*": 7, "C*": 7}, "sunlight_absorbed_by_an_opaque_piece_percent": 46, "daylight_through_a_10_nm_film_percent": 29, "width_of_hyperbolic_range_eV": 0.0, "absorption_of_a_small_sphere_in_water_um2_per_um3": {"400 to 700 nm": 18, "700 to 1350 nm": 5.2}, "mean_interband_ε2_from_800_to_2500_nm": 35}, "structure": {"cell": {"a": 4.86, "b": 14.727, "c": 6.444}, "sites": [["Sc", "2a", 0, 0, 0], ["Sc", "2b", 0, 0.5, 0.2265], ["Sc", "4d", 0, 0.1679, 0.6398], ["Sc", "4d", 0, 0.2095, 0.1057], ["Sc", "4d", 0, 0.3909, 0.7862], ["Rh", "4d", 0, 0.3298, 0.4034], ["Al", "2a", 0, 0, 0.43]], "relaxed_in": "r²SCAN", "starting_structure": "a calculated one from the Alexandria database"}, "ground_state": {"method": "r²SCAN", "program": "dft", "energy_above_hull_meV_per_atom": 60, "magnetic_order": "none"}, "notes_on_the_results": {"notes": ["The free electrons' plasma energy is 1.83 eV (1.8 along a, 1.6 along b and 2.0 along c). The plasmon is given for light polarised along c, where the crystal conducts best. That polarisation's ε₁ first rises through zero at 0.17 eV, but with an ε₂ of 150 that is too damped to count as a plasmon. The lowest zero that is sharp, or has little loss, is the plasmon at 13.12 eV.", "For light polarised along c, the ε₂ of the transitions between bands is already over 1 at 0.3 eV, the lowest energy that is looked at, so no onset is given. A clear window, in which it stays under 1 just above the plasmon, is looked for only where the plasmon lies under 5 eV.", "At 633 nm, by axis, ε is 0.33 + 16i along a, −2.7 + 22i along b and −0.11 + 15i along c. Depending on the polarisation, it reflects 49% along a, 58% along b and 50% along c, a contrast of 8 points by the unrounded values.", "The absorption of a small sphere of it in water has no strong, clear peak between 0.5 and 5 eV, but rises to 80 μm² per μm³ by 5 eV. The sphere's plasmon needs ε₁ near −3.5 and a small ε₂.", "From 2.33 eV to 2.91 eV, ε₁ is negative for one polarisation and positive for another, and that is the widest of several such stretches. But to count as hyperbolic it has to be larger in size than ε₂ in both, and no such range is 0.05 eV wide. Within that stretch it comes nearest at 2.72 eV, where ε is 0.78 + 11i along a, −1.7 + 12i along b and 2.0 + 13i along c."]}, "run_times": {"this_property": ["r²SCAN single point with independent-particle optics (11 atoms, 243 k-points, 180 bands, k·p interpolation between the k-points): 2.6 min on 4 vCPUs (AMD EPYC)."]}}